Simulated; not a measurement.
{"formula": "Ba6Bi2SbP", "space_group": "P2_1/c", "property": "refractive index and optical absorption", "method": {"name": "r²SCAN+rVV10 by independent particles, moved to HSE06's gap, without excitons, local fields, phonons or spin–orbit coupling", "program": "dft", "known_error": "In our tests on 54 crystals with direct gaps over 1.2 eV, it missed the refractive index measured below the gap by 3% on average, while Abbe numbers were about a quarter too high, and absorption near the edge was often only half the measured."}, "notes": ["If p, d or f levels of Bi and Sb form a band edge, spin–orbit coupling mixes them, which can brighten a weak or forbidden transition, though not one that parity forbids, and can shrink the spread between polarisations.", "The onsets share the error of HSE06's gap. In our tests on 56 compounds of Tl, Pb or Bi, HSE06 without spin–orbit coupling missed the measured gap by 0.5 eV on average, and was usually too wide.", "The remaining notes are on the crystal's structure and ground state.", "Without spin–orbit coupling, the gap in r²SCAN+rVV10 of a compound of Pb, Bi or Po can be far wider than the real one, as it is in PbTe and Bi₂Te₃.", "With spin–orbit coupling a gap in r²SCAN+rVV10 is usually too narrow, so it needn't be nearer the real one than the gap without."], "caution": "Some of these results are doubtful; see the notes after them.", "structure": {"cell": {"a": 8.42, "b": 9.091, "c": 14.648, "beta": 125.04}, "sites": [["Ba", "4e", 0.1304, 0.181, 0.4357], ["Ba", "4e", 0.2569, 0.6978, 0.4319], ["Ba", "4e", 0.3959, 0.0655, 0.2595], ["Bi", "4e", 0.2219, 0.0799, 0.7494], ["Sb", "2a", 0, 0, 0], ["P", "2d", 0.5, 0, 0.5]], "relaxed_in": "r²SCAN+rVV10", "starting_structure": "a calculated one from the Alexandria database"}, "values": {"refractive_index_at_long_wavelengths": 2.91, "electronic_permittivity": 8.47, "refractive_index_at_589_nm": 4.04, "refractive_index_at_589_nm_by_polarisation": {"at 21° from a": 3.93, "at 14° from c": 4.01, "along b": 4.21}, "birefringence_at_long_wavelengths": 0.099, "birefringence_at_589_nm": 0.278, "abbe_number": null, "onset_of_direct_absorption_at_1_per_μm_eV": 1.28, "onset_above_band_gap_eV": 0.14, "onset_of_direct_absorption_at_10_per_μm_eV": 1.84, "direct_absorption_at_589_nm_per_μm": 25, "efficiency_of_an_ideal_solar_cell_0.5_μm_thick_by_direct_absorption_percent": 28.7}, "ground_state": {"method": "r²SCAN+rVV10", "program": "dft", "energy_above_hull_meV_per_atom": 45, "magnetic_order": "none"}, "notes_on_the_results": {"notes": ["Every transition is moved up by 0.19 eV, which makes the least direct gap 1.14 eV, as in HSE06. That is also its band gap.", "The transition across r²SCAN+rVV10's least direct gap, at Γ, is weak: its Kane energy 2|p|²/m is 0.92 eV, as a mean over polarisations. The first transition at that point whose mean Kane energy is 1 eV or more lies 1.30 eV higher.", "Some polarisation reaches 1 per μm at 1.18 eV, and at 1.44 eV all of them do, a spread of 0.26 eV. The first polarisation lies at 20° from c and the last at 60° from c, 80° apart.", "Up to 8 eV, the mean ε₂, smoothed by 0.1 eV, has a peak of 11 at 3.1 eV.", "Light of 589 nm lies above the direct gap, so the index there is the real part of a complex one, which we haven't tested and which can change fast with the wavelength. The mean index doesn't rise from 656 nm to 486, where it is 3.82 and 3.17, so it has no Abbe number.", "Sunlight (AM1.5G) offers 42.9 mA/cm² above the band gap of 1.14 eV, of which a film 500 nm thick on a mirror, with no reflection at its front, absorbs 37.0. With only the radiative loss of a perfect absorber with that gap, a film's efficiency would be 28.7%.", "Spin–orbit coupling, which is left out, narrows the least direct gap by 0.24 eV, and may move the onsets by as much."]}, "run_times": {"this_property": ["HSE06 single point with band energies (20 atoms, 8 k-points, bands at 5 k-points): 33 s on 32 vCPUs (AMD EPYC).", "r²SCAN+rVV10 single point with independent-particle optics (20 atoms, 36 k-points, 18-point k-mesh for the optics, 320 bands, k·p interpolation between the k-points): 78 s on 16 vCPUs (AMD EPYC).", "r²SCAN+rVV10 single point with independent-particle optics (20 atoms, 36 k-points, 1 k-point for the optics, 98 empty bands): 56 s on 16 vCPUs (AMD EPYC).", "Together these used 53 vCPU-minutes."]}}